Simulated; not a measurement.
{"series": "The Hf–Ni system: Hall coefficients", "what_changes": "the structure, and the share of Ni where the formulas differ", "about": "These values are gathered from the members' own records, and the series may have further members that aren't given here. A pair of members is compared in the methods that have both. The methods disagree on it if two put it in opposite orders, each by more than any stated margin, and it's otherwise too close to tell if one is within that margin. Signs are counted likewise. A percentage is null where the mean size is within the margin. Agreement between methods doesn't show that they're right.", "quantities": [{"quantity": "the mean weak-field Hall coefficient at 295 K, for equal mean free paths, in 1e-10 m³/C", "methods_and_checks": ["Plane-wave PAW DFT, on perfect crystals at zero pressure, some of which may really be disordered, or stable only at another pressure or temperature. The main method is r²SCAN. Every method takes the main one's 0 K lattice. The transport is semiclassical, and the scattering isn't calculated: all states are assumed to have equal paths. The mean is a third of the Hall tensor's trace, and is negative for electrons. Our Hall coefficients missed their lab check, which was fixed beforehand for equal paths. In 15 nonmagnetic compounds at room temperature, two of them silicides and none an aluminide, the main method's differed from the measured ones by a median 59%, with one sign wrong, and 5 of 14 elements' signs were wrong too. For equal times the compounds' differed by 57%, with no sign wrong. With the phonons' own scattering they differed by 39%, with no sign wrong, in the 14 that gave a value. Most of the measurements are of films or were read off figures, and three doubtful ones were left out. Other studies of three of our worst misses, which we looked for only afterwards, differ from those used by up to tenfold and lie nearer to ours, so these figures may overstate our errors up to twofold."], "members": [{"member": "Hf2Ni (I4/mcm)", "note": "In HSE06 the program warned of a possible lower state, with a gap or unpaired spins, though true metals can get that warning too. None was searched for. For a field along at least one axis, the Hall coefficient's sign depends on the scattering. In r²SCAN its bands' parts of the mean Hall coefficient for equal paths nearly cancel, so unequal scattering could change even its sign.", "r²SCAN": 5.71, "PBEsol": 4.17, "LAK": 7.38, "HSE06": 5.93, "r²SCAN with spin–orbit coupling": 2.9}, {"member": "HfNi (Cmcm)", "note": "In HSE06 the program warned of a possible lower state, with a gap or unpaired spins, though true metals can get that warning too. None was searched for. For a field along at least one axis, the Hall coefficient's sign depends on the scattering. In r²SCAN its bands' parts of the mean Hall coefficient for equal paths nearly cancel, so unequal scattering could change even its sign.", "r²SCAN": -0.334, "PBEsol": -0.39, "LAK": 0.211, "HSE06": -0.47, "r²SCAN with spin–orbit coupling": -0.223}, {"member": "Hf9Ni11 (I4/m)", "note": "In HSE06 the program warned of a possible lower state, with a gap or unpaired spins, though true metals can get that warning too. None was searched for. In r²SCAN its bands' parts of the mean Hall coefficient for equal paths nearly cancel, so unequal scattering could change even its sign.", "r²SCAN": 4.16, "PBEsol": 3.64, "LAK": 3.37, "HSE06": 6.65, "r²SCAN with spin–orbit coupling": 4.28}, {"member": "HfNi2 (Fd-3m)", "note": "In HSE06 the program warned of a possible lower state, with a gap or unpaired spins, though true metals can get that warning too. None was searched for. The mean Hall coefficient's sign depends on the scattering: r²SCAN's for equal paths is the opposite of that for the phonons' own scattering in r²SCAN, and so may be wrong. In PBEsol the Hall tensor's terms change sharply with energy, which our row of energies may not resolve, so at 295 K it may be 10% off or more.", "r²SCAN": 2.5, "PBEsol": 0.907, "LAK": 3.83, "HSE06": 3.79, "r²SCAN with spin–orbit coupling": 2.64}, {"member": "Hf3Ni7 (P-1)", "note": "In HSE06 the program warned of a possible lower state, with a gap or unpaired spins, though true metals can get that warning too. None was searched for. In r²SCAN its bands' parts of the mean Hall coefficient for equal paths nearly cancel, so unequal scattering could change even its sign. In r²SCAN with spin–orbit coupling the run for a better Hall tensor at 295 K gave no value, so it's that of the program's orbits, and may be 10% off or much more.", "r²SCAN": 1.26, "PBEsol": 1.13, "LAK": 1.7, "HSE06": 1.1, "r²SCAN with spin–orbit coupling": 1.68}, {"member": "HfNi3 (P6_3/mmc)", "note": "The mean Hall coefficient's sign depends on the scattering: r²SCAN's for equal paths is the opposite of that for equal times and the phonons' own scattering in r²SCAN, and so may be wrong. In r²SCAN its bands' parts of the mean Hall coefficient for equal paths nearly cancel, so unequal scattering could change even its sign. In r²SCAN its ρλ differs 2.6-fold between directions, so a polycrystal's Hall coefficient can lie far from this mean.", "r²SCAN": -0.45, "PBEsol": 0.631, "LAK": -2.4, "HSE06": -0.527, "r²SCAN with spin–orbit coupling": -1.09}, {"member": "HfNi3 (R-3m)", "note": "The mean Hall coefficient's sign depends on the scattering: r²SCAN's for equal paths is the opposite of that for equal times, and so may be wrong. In r²SCAN its bands' parts of the mean Hall coefficient for equal paths nearly cancel, so unequal scattering could change even its sign. In r²SCAN its ρλ differs 2.3-fold between directions, so a polycrystal's Hall coefficient can lie far from this mean.", "r²SCAN": -1.16, "PBEsol": 0.438, "LAK": -1.51, "HSE06": 0.047, "r²SCAN with spin–orbit coupling": -2.51}], "agreement": {"margin": 0.05, "all methods": {"on_each_member's_sign": {"agree": 4, "disagree": 3}, "on_each_pair's_order": {"agree": 15, "disagree": 6}}, "PBEsol against r²SCAN": {"on_each_member's_sign": {"agree": 5, "disagree": 2}, "on_each_pair's_order": {"agree": 18, "disagree": 3}, "mean_difference": -0.166, "mean_absolute_difference_as_percent_of_the_mean_size": 41.9, "mean_absolute_difference_in_changes_between_members_as_percent_of_their_mean_size": 46.8}, "LAK against r²SCAN": {"on_each_member's_sign": {"agree": 6, "disagree": 1}, "on_each_pair's_order": {"agree": 19, "disagree": 2}, "mean_difference": 0.128, "mean_absolute_difference_as_percent_of_the_mean_size": 45.4, "mean_absolute_difference_in_changes_between_members_as_percent_of_their_mean_size": 49.0}, "HSE06 against r²SCAN": {"on_each_member's_sign": {"agree": 6, "disagree": 0, "too_close_to_tell": 1}, "on_each_pair's_order": {"agree": 18, "disagree": 3}, "mean_difference": 0.691, "mean_absolute_difference_as_percent_of_the_mean_size": 35.8, "mean_absolute_difference_in_changes_between_members_as_percent_of_their_mean_size": 37.0}, "r²SCAN with spin–orbit coupling against r²SCAN": {"on_each_member's_sign": {"agree": 7, "disagree": 0}, "on_each_pair's_order": {"agree": 20, "disagree": 1}, "mean_difference": -0.573, "mean_absolute_difference_as_percent_of_the_mean_size": 35.9, "mean_absolute_difference_in_changes_between_members_as_percent_of_their_mean_size": 41.1}}}, {"quantity": "the mean weak-field Hall coefficient at 295 K, for equal relaxation times, in 1e-10 m³/C", "methods_and_checks": ["Plane-wave PAW DFT, on perfect crystals at zero pressure, some of which may really be disordered, or stable only at another pressure or temperature. The main method is r²SCAN. Every method takes the main one's 0 K lattice. The transport is semiclassical, and the scattering isn't calculated: all states are assumed to have equal times. The mean is a third of the Hall tensor's trace, and is negative for electrons. Our Hall coefficients missed their lab check, which was fixed beforehand for equal paths. In 15 nonmagnetic compounds at room temperature, two of them silicides and none an aluminide, the main method's differed from the measured ones by a median 59%, with one sign wrong, and 5 of 14 elements' signs were wrong too. For equal times the compounds' differed by 57%, with no sign wrong. With the phonons' own scattering they differed by 39%, with no sign wrong, in the 14 that gave a value. Most of the measurements are of films or were read off figures, and three doubtful ones were left out. Other studies of three of our worst misses, which we looked for only afterwards, differ from those used by up to tenfold and lie nearer to ours, so these figures may overstate our errors up to twofold."], "members": [{"member": "Hf2Ni (I4/mcm)", "note": "In HSE06 the program warned of a possible lower state, with a gap or unpaired spins, though true metals can get that warning too. None was searched for. For a field along at least one axis, the Hall coefficient's sign depends on the scattering. In r²SCAN its bands' parts of the mean Hall coefficient for equal paths nearly cancel, so unequal scattering could change even its sign.", "r²SCAN": 0.459, "PBEsol": -1.52, "LAK": 5.18, "HSE06": 3.4, "r²SCAN with spin–orbit coupling": -2.86}, {"member": "HfNi (Cmcm)", "note": "In HSE06 the program warned of a possible lower state, with a gap or unpaired spins, though true metals can get that warning too. None was searched for. For a field along at least one axis, the Hall coefficient's sign depends on the scattering. In r²SCAN its bands' parts of the mean Hall coefficient for equal paths nearly cancel, so unequal scattering could change even its sign.", "r²SCAN": -2.72, "PBEsol": -2.33, "LAK": -2.64, "HSE06": -3.52, "r²SCAN with spin–orbit coupling": -2.11}, {"member": "Hf9Ni11 (I4/m)", "note": "In HSE06 the program warned of a possible lower state, with a gap or unpaired spins, though true metals can get that warning too. None was searched for. In r²SCAN its bands' parts of the mean Hall coefficient for equal paths nearly cancel, so unequal scattering could change even its sign.", "r²SCAN": 4.19, "PBEsol": 3.92, "LAK": 3.32, "HSE06": 6.04, "r²SCAN with spin–orbit coupling": 4.62}, {"member": "HfNi2 (Fd-3m)", "note": "In HSE06 the program warned of a possible lower state, with a gap or unpaired spins, though true metals can get that warning too. None was searched for. The mean Hall coefficient's sign depends on the scattering: r²SCAN's for equal paths is the opposite of that for the phonons' own scattering in r²SCAN, and so may be wrong. In PBEsol the Hall tensor's terms change sharply with energy, which our row of energies may not resolve, so at 295 K it may be 10% off or more.", "r²SCAN": 4.96, "PBEsol": 3.08, "LAK": 7.44, "HSE06": 6.12, "r²SCAN with spin–orbit coupling": 3.39}, {"member": "Hf3Ni7 (P-1)", "note": "In HSE06 the program warned of a possible lower state, with a gap or unpaired spins, though true metals can get that warning too. None was searched for. In r²SCAN its bands' parts of the mean Hall coefficient for equal paths nearly cancel, so unequal scattering could change even its sign. In r²SCAN with spin–orbit coupling the run for a better Hall tensor at 295 K gave no value, so it's that of the program's orbits, and may be 10% off or much more.", "r²SCAN": 3.85, "PBEsol": 3.73, "LAK": 4.03, "HSE06": 4.6, "r²SCAN with spin–orbit coupling": 4.45}, {"member": "HfNi3 (P6_3/mmc)", "note": "The mean Hall coefficient's sign depends on the scattering: r²SCAN's for equal paths is the opposite of that for equal times and the phonons' own scattering in r²SCAN, and so may be wrong. In r²SCAN its bands' parts of the mean Hall coefficient for equal paths nearly cancel, so unequal scattering could change even its sign. In r²SCAN its ρλ differs 2.6-fold between directions, so a polycrystal's Hall coefficient can lie far from this mean.", "r²SCAN": 33.0, "PBEsol": 29.7, "LAK": 40.8, "HSE06": 25.2, "r²SCAN with spin–orbit coupling": 31.9}, {"member": "HfNi3 (R-3m)", "note": "The mean Hall coefficient's sign depends on the scattering: r²SCAN's for equal paths is the opposite of that for equal times, and so may be wrong. In r²SCAN its bands' parts of the mean Hall coefficient for equal paths nearly cancel, so unequal scattering could change even its sign. In r²SCAN its ρλ differs 2.3-fold between directions, so a polycrystal's Hall coefficient can lie far from this mean.", "r²SCAN": 17.2, "PBEsol": 15.9, "LAK": 24.0, "HSE06": 13.4, "r²SCAN with spin–orbit coupling": 23.2}], "agreement": {"margin": 0.05, "all methods": {"on_each_member's_sign": {"agree": 6, "disagree": 1}, "on_each_pair's_order": {"agree": 15, "disagree": 6}}, "PBEsol against r²SCAN": {"on_each_member's_sign": {"agree": 6, "disagree": 1}, "on_each_pair's_order": {"agree": 19, "disagree": 2}, "mean_difference": -1.21, "mean_absolute_difference_as_percent_of_the_mean_size": 13.9, "mean_absolute_difference_in_changes_between_members_as_percent_of_their_mean_size": 11.6}, "LAK against r²SCAN": {"on_each_member's_sign": {"agree": 7, "disagree": 0}, "on_each_pair's_order": {"agree": 18, "disagree": 3}, "mean_difference": 3.03, "mean_absolute_difference_as_percent_of_the_mean_size": 34.5, "mean_absolute_difference_in_changes_between_members_as_percent_of_their_mean_size": 31.0}, "HSE06 against r²SCAN": {"on_each_member's_sign": {"agree": 7, "disagree": 0}, "on_each_pair's_order": {"agree": 21, "disagree": 0}, "mean_difference": -0.814, "mean_absolute_difference_as_percent_of_the_mean_size": 28.8, "mean_absolute_difference_in_changes_between_members_as_percent_of_their_mean_size": 32.1}, "r²SCAN with spin–orbit coupling against r²SCAN": {"on_each_member's_sign": {"agree": 6, "disagree": 1}, "on_each_pair's_order": {"agree": 18, "disagree": 3}, "mean_difference": 0.236, "mean_absolute_difference_as_percent_of_the_mean_size": 20.5, "mean_absolute_difference_in_changes_between_members_as_percent_of_their_mean_size": 24.0}}}, {"quantity": "the mean weak-field Hall coefficient at 295 K, for the phonons' own scattering, in 1e-10 m³/C", "methods_and_checks": ["Plane-wave PAW DFT, on perfect crystals at zero pressure, some of which may really be disordered, or stable only at another pressure or temperature. The main method is r²SCAN. The linearised Boltzmann equation was solved at 295 K, at each functional's own 0 K lattice and without spin–orbit coupling, with harmonic phonons and their couplings from density-functional perturbation theory. It leaves out thermal expansion, anharmonicity, defects and all other scattering. The mean is a third of the Hall tensor's trace, and is negative for electrons. Our Hall coefficients missed their lab check, which was fixed beforehand for equal paths. In 15 nonmagnetic compounds at room temperature, two of them silicides and none an aluminide, the main method's differed from the measured ones by a median 59%, with one sign wrong, and 5 of 14 elements' signs were wrong too. For equal times the compounds' differed by 57%, with no sign wrong. With the phonons' own scattering they differed by 39%, with no sign wrong, in the 14 that gave a value. Most of the measurements are of films or were read off figures, and three doubtful ones were left out. Other studies of three of our worst misses, which we looked for only afterwards, differ from those used by up to tenfold and lie nearer to ours, so these figures may overstate our errors up to twofold."], "members": [{"member": "Hf2Ni (I4/mcm)", "note": "In HSE06 the program warned of a possible lower state, with a gap or unpaired spins, though true metals can get that warning too. None was searched for.", "r²SCAN": 5.96}, {"member": "HfNi (Cmcm)", "note": "In HSE06 the program warned of a possible lower state, with a gap or unpaired spins, though true metals can get that warning too. None was searched for. In r²SCAN, PBEsol and RPBE the program warned that its phonons hadn't converged with their meshes.", "r²SCAN": -4.2, "PBEsol": -3.14, "RPBE": -3.37}, {"member": "HfNi2 (Fd-3m)", "note": "In HSE06 the program warned of a possible lower state, with a gap or unpaired spins, though true metals can get that warning too. None was searched for.", "r²SCAN": -2.4}, {"member": "HfNi3 (P6_3/mmc)", "note": "In r²SCAN its ρλ differs 2.6-fold between directions, so a polycrystal's Hall coefficient can lie far from this mean.", "r²SCAN": 42.5}]}, {"quantity": "the transverse magnetoresistance at 295 K, in 10 T and for a path of 10 nm, in %", "methods_and_checks": ["Plane-wave PAW DFT, on perfect crystals at zero pressure, some of which may really be disordered, or stable only at another pressure or temperature. The main method is r²SCAN. Every method takes the main one's 0 K lattice. The transport is semiclassical, and the scattering isn't calculated: all states are assumed to have equal paths. It's a mean over three axes at right angles, and has no lab check."], "members": [{"member": "Hf2Ni (I4/mcm)", "note": "In HSE06 the program warned of a possible lower state, with a gap or unpaired spins, though true metals can get that warning too. None was searched for.", "r²SCAN": 4.4, "PBEsol": 4.5, "LAK": 4.6, "HSE06": 3.8, "r²SCAN with spin–orbit coupling": 4.0}, {"member": "HfNi (Cmcm)", "note": "In HSE06 the program warned of a possible lower state, with a gap or unpaired spins, though true metals can get that warning too. None was searched for.", "r²SCAN": 0.96, "PBEsol": 0.99, "LAK": 1.0, "HSE06": 0.93, "r²SCAN with spin–orbit coupling": 0.95}, {"member": "Hf9Ni11 (I4/m)", "note": "In HSE06 the program warned of a possible lower state, with a gap or unpaired spins, though true metals can get that warning too. None was searched for.", "r²SCAN": 4.5, "PBEsol": 4.7, "LAK": 4.3, "HSE06": 4.3, "r²SCAN with spin–orbit coupling": 3.7}, {"member": "HfNi2 (Fd-3m)", "note": "In HSE06 the program warned of a possible lower state, with a gap or unpaired spins, though true metals can get that warning too. None was searched for.", "r²SCAN": 1.3, "PBEsol": 1.6, "LAK": 1.5, "HSE06": 1.6, "r²SCAN with spin–orbit coupling": 1.1}, {"member": "Hf3Ni7 (P-1)", "note": "In HSE06 the program warned of a possible lower state, with a gap or unpaired spins, though true metals can get that warning too. None was searched for.", "r²SCAN": 3.4, "PBEsol": 3.6, "LAK": 3.2, "HSE06": 3.2, "r²SCAN with spin–orbit coupling": 2.7}, {"member": "HfNi3 (P6_3/mmc)", "r²SCAN": 1.4, "PBEsol": 1.4, "LAK": 1.4, "HSE06": 1.3, "r²SCAN with spin–orbit coupling": 1.6}, {"member": "HfNi3 (R-3m)", "r²SCAN": 1.1, "PBEsol": 1.1, "LAK": 1.2, "HSE06": 1.0, "r²SCAN with spin–orbit coupling": 1.0}], "agreement": {"margin": 0.01, "all methods": {"on_each_member's_sign": {"agree": 7, "disagree": 0}, "on_each_pair's_order": {"agree": 19, "disagree": 2}}, "PBEsol against r²SCAN": {"on_each_member's_sign": {"agree": 7, "disagree": 0}, "on_each_pair's_order": {"agree": 20, "disagree": 1}, "mean_difference": 0.119, "mean_absolute_difference_as_percent_of_the_mean_size": 4.9, "mean_absolute_difference_in_changes_between_members_as_percent_of_their_mean_size": 7.6}, "LAK against r²SCAN": {"on_each_member's_sign": {"agree": 7, "disagree": 0}, "on_each_pair's_order": {"agree": 19, "disagree": 2}, "mean_difference": 0.02, "mean_absolute_difference_as_percent_of_the_mean_size": 5.5, "mean_absolute_difference_in_changes_between_members_as_percent_of_their_mean_size": 10.9}, "HSE06 against r²SCAN": {"on_each_member's_sign": {"agree": 7, "disagree": 0}, "on_each_pair's_order": {"agree": 20, "disagree": 1}, "mean_difference": -0.133, "mean_absolute_difference_as_percent_of_the_mean_size": 9.0, "mean_absolute_difference_in_changes_between_members_as_percent_of_their_mean_size": 16.3}, "r²SCAN with spin–orbit coupling against r²SCAN": {"on_each_member's_sign": {"agree": 7, "disagree": 0}, "on_each_pair's_order": {"agree": 20, "disagree": 1}, "mean_difference": -0.287, "mean_absolute_difference_as_percent_of_the_mean_size": 14.1, "mean_absolute_difference_in_changes_between_members_as_percent_of_their_mean_size": 24.2}}}]}